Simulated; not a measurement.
{"formula": "NaCrF4", "space_group": "P2_1/c", "property": "electronic permittivity and Born charges", "method": {"name": "HSE06 perturbation theory, with the ions held, on the structure from r²SCAN+U (U = 1 eV on Cr), in its magnetic order", "program": "dft", "known_error": "In our tests of HSE06 on 15 magnetic insulators, beside four in which it gave no value or didn't finish, the electronic permittivity was typically 6% from the measured one, and no crystal's mean error was much over 10%, except in two compounds of Eu, whose values were 20 and 51% too high."}, "notes": ["The indices and the reflectance, at normal incidence, hold well below the gap and above the vibrations, and the polarisability is by Clausius and Mossotti's relation. A single permittivity is a mean over directions, and the single index and the reflectance follow from the mean electronic permittivity. The principal indices are listed lowest first, and the birefringence is their spread.", "Tensors have x along a and y in the plane of a and b, and a Born tensor is that of the atom at its site's listed position, with a row for each direction of the field. An element's sites are numbered in the structure's order.", "The structure's stability wasn't tested in HSE06.", "The remaining notes are on the crystal's structure and ground state.", "In our tests on five chlorides and bromides, the gap in r²SCAN with a U was up to 1.5 eV too narrow. We have tested no fluoride, whose gap may be several eV too narrow.", "r²SCAN+U can choose the wrong magnetic order, or give one to a crystal that really has none."], "caution": "The crystal's structure or ground state is in some doubt; see the notes after the results.", "structure": {"cell": {"a": 7.785, "b": 5.287, "c": 7.363, "beta": 100.58}, "sites": [["Na", "4e", 0.1404, 0.219, 0.3863], ["Cr", "4e", 0.3316, 0.7408, 0.2011], ["F", "4e", 0.1269, 0.5491, 0.188], ["F", "4e", 0.1966, 0.0225, 0.1226], ["F", "4e", 0.333, 0.6362, 0.95], ["F", "4e", 0.4547, 0.0685, 0.7964]], "relaxed_in": "r²SCAN+U (U = 1 eV on Cr)", "starting_structure": "a measured one from the Crystallography Open Database"}, "values": {"electronic_permittivity": 2.17, "refractive_index": 1.47, "principal_refractive_indices": [1.463, 1.473, 1.481], "birefringence": 0.018, "reflectance_below_the_gap": 0.037, "electronic_polarisability_Å3_per_formula_unit": 4.98, "electronic_permittivity_tensor": [[2.14, 0, 0.01], [0, 2.19, 0], [0.01, 0, 2.17]], "born_charges_e": [{"site": "Na", "mean": 1.12, "tensor": [[1.16, 0.05, 0.01], [-0.04, 1.15, 0.02], [0.01, -0.01, 1.06]]}, {"site": "Cr", "mean": 3.16, "tensor": [[2.98, -0.11, 0.01], [0.18, 3.22, -0.15], [0.01, 0.22, 3.3]]}, {"site": "F1", "mean": -1.04, "tensor": [[-1.4, -0.37, -0.07], [-0.43, -1.0, -0.03], [-0.05, -0.02, -0.72]]}, {"site": "F2", "mean": -1.01, "tensor": [[-0.91, 0.36, -0.11], [0.39, -1.29, 0.23], [-0.13, 0.22, -0.84]]}, {"site": "F3", "mean": -1.11, "tensor": [[-0.56, -0.03, 0.3], [-0.02, -0.64, -0.02], [0.3, 0.03, -2.13]]}, {"site": "F4", "mean": -1.12, "tensor": [[-1.27, -0.74, -0.14], [-0.76, -1.44, -0.25], [-0.14, -0.25, -0.66]]}]}, "ground_state": {"method": "r²SCAN+U", "program": "dft", "energy_above_hull_meV_per_atom": 0, "magnetic_order": "antiferromagnetic"}, "notes_on_the_results": {"notes": ["The remaining notes are on the crystal's structure and ground state.", "In rougher runs, whose k-points may differ, another magnetic order lies only 2.3 meV per Cr above the one that is given, and has a gap in r²SCAN+U that is about 0.4 eV narrower."]}, "run_times": {"this_property": ["HSE06 single point (24 atoms, 8 k-points, spin-polarised): 15 s on 16 vCPUs (AMD EPYC).", "HSE06 DFPT permittivity and Born charges with their ground state (24 atoms, 8 k-points, further k-points of its own for the field's response, spin-polarised): 6.5 min on 16 vCPUs (AMD EPYC).", "Together these used 1.8 vCPU-hours."]}}